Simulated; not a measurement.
{"formula": "CaYPt4Si4", "space_group": "P4mm", "property": "Bader charges", "method": {"name": "r²SCAN, with Bader's analysis of the density", "program": "our DFT code", "known_error": "In our tests on over 100 crystals, our DFT code's and VASP's mean charges of an element differed by 0.01 e in the median, and by about 0.3 e at most, in perchlorates, where our DFT code's match a calculation with all the electrons."}, "notes": ["Sites are numbered by element in the order of the structure's list, and are given only where an element's atoms differ by 0.05 e or more.", "A Bader charge is not an oxidation state: in a salt it's usually smaller, and in an alloy it also counts how the atoms share the space.", "Our own script averages the atoms' charges, and gives any maximum of the density on a bond between two like atoms of a non-metal or metalloid to those atoms.", "Electrons between the atoms, as in an electride, count as an atom's unless the density has a maximum there.", "The values leave out spin–orbit coupling."], "structure": {"cell": {"a": 4.181, "c": 9.881}, "sites": [["Ca", "1a", 0, 0, 0], ["Y", "1b", 0.5, 0.5, 0.4903], ["Pt", "1a", 0, 0, 0.3749], ["Pt", "1b", 0.5, 0.5, 0.1241], ["Pt", "2c", 0.5, 0, 0.7456], ["Si", "1a", 0, 0, 0.6157], ["Si", "1b", 0.5, 0.5, 0.8793], ["Si", "2c", 0.5, 0, 0.2481]], "relaxed_in": "r²SCAN", "starting_structure": "a calculated one, made by putting other elements into a structure from the Materials Project or the Crystallography Open Database and relaxing it with the learned potential PET-OMat"}, "values": {"mean_charges_e": {"Ca": 1.43, "Y": 1.81, "Pt": -1.77, "Si": 0.96}, "charges_of_unlike_sites_e": {"Pt1": -2.31, "Pt2": -2.13, "Pt3": -1.31, "Si1": 0.96, "Si2": 0.83, "Si3": 1.01}, "mean_basin_volumes_Å3": {"Ca": 12.8, "Y": 14.8, "Pt": 24.3, "Si": 12.0}}, "ground_state": {"method": "r²SCAN", "program": "our DFT code", "energy_above_hull_meV_per_atom": 0, "magnetic_order": "none"}, "run_times": {"this_property": ["Our DFT code, r²SCAN single point with Bader charges (10 atoms, 576 k-points): 60 s on 4 vCPUs (AMD EPYC)."]}}